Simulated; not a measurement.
{"formula": "TiSn9O20", "space_group": "C2/m", "property": "Bader charges", "method": {"name": "r²SCAN, with Bader's analysis of the density", "program": "our DFT code", "known_error": "In our tests on over 100 crystals, our DFT code's and VASP's mean charges of an element differed by 0.01 e in the median, and by about 0.3 e at most, in perchlorates, where our DFT code's match a calculation with all the electrons."}, "notes": ["A Bader charge is not an oxidation state: in a salt it's usually smaller, and in an alloy it also counts how the atoms share the space.", "Our own script averages the atoms' charges, and gives any maximum of the density on a bond between two like atoms of a non-metal or metalloid to those atoms.", "The values leave out spin–orbit coupling.", "The remaining notes are on the crystal's structure and ground state.", "The gap in r²SCAN is typically 20 to 30% too narrow, by our tests."], "values": {"mean_charges_e": {"Ti": 2.41, "Sn": 2.62, "O": -1.3}, "mean_basin_volumes_Å3": {"Ti": 7.0, "Sn": 9.9, "O": 13.1}}, "structure": {"cell": {"a": 14.379, "b": 6.705, "c": 7.425, "beta": 92.48}, "sites": [["Ti", "2a", 0, 0, 0], ["Sn", "2c", 0, 0, 0.5], ["Sn", "4i", 0.1976, 0, 0.1988], ["Sn", "4i", 0.1994, 0, 0.7015], ["Sn", "4i", 0.3992, 0, 0.4013], ["Sn", "4i", 0.4012, 0, 0.9022], ["O", "4g", 0, 0.2987, 0], ["O", "4i", 0.0565, 0, 0.2469], ["O", "4i", 0.1329, 0, 0.9428], ["O", "4i", 0.2599, 0, 0.4554], ["O", "4i", 0.338, 0, 0.1451], ["O", "4i", 0.4618, 0, 0.6567], ["O", "8j", 0.1009, 0.1946, 0.5952], ["O", "8j", 0.1999, 0.3056, 0.1976]], "relaxed_in": "r²SCAN", "starting_structure": "a calculated one from the Materials Project"}, "ground_state": {"method": "r²SCAN", "program": "our DFT code", "energy_above_hull_meV_per_atom": 11, "magnetic_order": "none"}, "run_times": {"this_property": ["Our DFT code, r²SCAN single point with Bader charges (30 atoms, 120 k-points): 18 s on 16 vCPUs (AMD EPYC)."]}}